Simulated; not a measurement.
{"molecule": "Ir(allyl)(CO)2", "what": "The cross section and rate for the ionisation of (allyl)dicarbonyliridium by electrons, with its polarisability, in the gas", "formula": "C5H5IrO2", "ligands": {"allyl": "allyl", "CO": "carbonyl"}, "about": "Each species is calculated as one molecule in vacuum, in its lowest form found. Molecules are chosen to fill series, and some have never been made.", "series": ["The ions of M(allyl)(CO)2, in the gas", "The ions of Ir(CO)2X, in the gas", "The ions of Ir(allyl)(CO)ₙ, in the gas"], "method": {"structure": "The lowest form found of the neutral, a singlet, from starts that the learned potential OrbMol-v2 proposed. It was relaxed in ωB97X-D3(BJ), in PySCF.", "cross_section": "The binary-encounter-Bethe (BEB) model of Kim and Rudd (Phys. Rev. A 50, 3954), a formula with no fitted constant, on the binding and kinetic energies of Hartree–Fock orbitals from PySCF 2.15.1. Those are in def2-TZVP. The level with the largest share (99%) of the orbital that ωB97X-D3(BJ)'s ion lacks is moved to ωB97M-V's vertical ionisation energy, as is any that lies above that, and the others keep Hartree–Fock's energies, which are often too deep. The rates depend strongly on those levels, so they're rougher than the peak. It's the total over all the ions that a collision gives, but leaves out excitation followed by autoionisation. Orbitals of like energies are listed together. Atoms beyond Ne have that basis uncontracted, and SBKJC core potentials, after Huo and Kim (Chem. Phys. Lett. 319, 576). Ionisation from those cores is left out.", "on_G₀W₀'s_levels": "The same sum, on ωB97X-D3(BJ)'s orbitals in that basis, with their binding energies from PySCF's G₀W₀ (density-fitted, by analytic continuation), and with no level moved. Each estimates a band of the photoelectron spectrum, without spin–orbit coupling, though beyond about 20 eV a real band often breaks up into satellites. Levels that DFT puts deeper than 40 eV only keep DFT's energies, and are marked so. A level's make-up is Löwdin's, in the free atoms' orbitals.", "dipole_and_polarisability": "ωB97M-V without its VV10 term, in PySCF, with all electrons in x2c-TZVPPall and diffuse functions. The polarisability is the electronic part alone, from the dipole in small static fields."}, "checks_against_measurements": ["On 1 measured peak cross section of a transition metal's compound, BEB on Hartree–Fock's levels is off by 0.30 Å² (2.0%), but that is too few to judge. BEB on G₀W₀'s levels is off by 9.7%.", "The rates, and the cross sections away from the peak, aren't checked.", "On 23 measured first photoelectron bands of transition metals' compounds (mostly closed shells), G₀W₀ is off by a mean of 0.25 eV (2.6%) and at most 0.7 eV, which passes the limit of 5% that was set beforehand. Their deeper levels aren't checked.", "On 16 measured polarisabilities (of hydrides, halides, three metallocenes and OsO4), ωB97M-V is off by a mean of 0.31 Å³ (3.6%), which passes the limit of 6% that was set beforehand, as do its trends. It had no case like this one, so this counts as unchecked."], "vertical_ionisation_energy_eV": {"ωB97M-V": 8.02, "PBE0-D3(BJ)": 8.13, "r²SCAN-D4": 8.22, "B2GP-PLYP-D3(BJ)": 8.37, "CCSD(T)": 8.27}, "Hartree–Fock_orbitals_[binding_eV,kinetic_eV,electrons]": [[9.3, 49.1, 2, "moved to the ionisation energy"], [10.0, 34.0, 2], [10.3, 54.4, 4], [10.9, 52.4, 2], [12.7, 33.6, 2], [15.0, 31.7, 4], [16.6, 32.7, 2], [17.2, 52.3, 6], [17.5, 49.2, 2], [18.1, 52.4, 2], [18.4, 34.9, 2], [18.9, 45.3, 2], [21.3, 34.6, 2], [21.8, 68.3, 2], [22.2, 60.8, 2], [25.5, 37.9, 2], [30.2, 39.2, 2], [40.7, 77.3, 4], [66.1, 59.8, 6], [113.5, 45.6, 2], [307.7, 436.0, 10], [561.8, 794.4, 4]], "BEB_cross_section_Å²": {"10 eV": 0.336, "12 eV": 1.31, "15 eV": 3.01, "20 eV": 6.29, "30 eV": 11.9, "50 eV": 16.8, "70 eV": 18.1, "100 eV": 18.0, "200 eV": 14.8, "500 eV": 8.92, "1000 eV": 5.47}, "its_peak": {"eV": 81, "Å²": 18.2}, "BEB_rate_coefficient_for_Maxwellian_electrons_m³_per_s": {"kT = 2 eV": {"value": 6.6e-16, "with_the_methods'_highest_and_lowest_ionisation_energies": [5.9e-16, 6.6e-16]}, "kT = 3 eV": {"value": 4.4e-15, "with_the_methods'_highest_and_lowest_ionisation_energies": [4.1e-15, 4.4e-15]}, "kT = 5 eV": {"value": 2.5e-14, "with_the_methods'_highest_and_lowest_ionisation_energies": [2.4e-14, 2.5e-14]}, "kT = 10 eV": {"value": 1.2e-13, "with_the_methods'_highest_and_lowest_ionisation_energies": [1.2e-13, 1.2e-13]}}, "on_G₀W₀'s_levels": {"G₀W₀_levels_[binding_eV,kinetic_eV,electrons,make-up]": [[8.0, 48.8, 2, "78% Ir 5d"], [8.9, 55.2, 4, "80% Ir 5d"], [9.7, 36.4, 2, "71% C 2p"], [9.7, 53.9, 2, "62% Ir 5d, 20% O 2p"], [12.0, 34.0, 2, "75% C 2p"], [13.8, 33.2, 4, "60% C 2p, 29% H 1s"], [15.2, 34.9, 2, "64% C 2p, 21% H 1s"], [15.5, 52.3, 6, "62% O 2p, 31% C 2p"], [15.8, 49.2, 2, "55% O 2p, 36% C 2p"], [16.1, 54.2, 4, "34% O 2p, 24% C 2p"], [17.0, 32.0, 2, "55% C 2p, 23% H 1s"], [18.7, 66.4, 2, "40% O 2p, 26% C 2s"], [19.1, 46.1, 4, "29% C 2s, 25% C 2p"], [22.2, 39.0, 2, "48% C 2s, 24% C 2p"], [25.9, 39.9, 2, "65% C 2s"], [34.4, 78.5, 4, "57% O 2s"], [59.1, 60.5, 4, "98% Ir 5p", "DFT's"], [59.8, 60.1, 2, "97% Ir 5p", "DFT's"], [102.5, 46.7, 2, "95% Ir 5s", "DFT's"], [281.5, 435.4, 10, "99% C 1s", "DFT's"], [525.0, 793.7, 4, "100% O 1s", "DFT's"]], "BEB_cross_section_Å²": {"8 eV": 0.00221, "10 eV": 0.674, "12 eV": 1.98, "15 eV": 4.07, "20 eV": 8.33, "30 eV": 14.7, "50 eV": 20.0, "70 eV": 21.2, "100 eV": 20.8, "200 eV": 16.9, "500 eV": 10.1, "1000 eV": 6.17}, "its_peak": {"eV": 77, "Å²": 21.3}, "BEB_rate_coefficient_for_Maxwellian_electrons_m³_per_s": {"kT = 2 eV": 9.7e-16, "kT = 3 eV": 6.1e-15, "kT = 5 eV": 3.3e-14, "kT = 10 eV": 1.5e-13}, "agreement": "Its first level, at 7.99 eV, is 2% below ωB97M-V's vertical ionisation energy without its spin–orbit shift. Its peak is 17% above that on Hartree–Fock's levels, and its rate at kT = 3 eV is 40% above theirs."}, "in_ωB97M-V": {"dipole_moment_D": 2.6, "mean_polarisability_Å³": 15.4}, "atoms_in_ωB97X-D3(BJ)_Å": "Ir 0.000 0.000 0.000; C 1.259 -0.861 1.574; C 2.036 -0.691 0.401; C 1.601 -1.247 -0.829; H 1.537 -0.307 2.474; H 0.746 -1.816 1.749; H 2.794 0.101 0.381; H 1.114 -2.231 -0.835; H 2.137 -0.984 -1.744; C -1.220 0.901 1.116; O -1.945 1.444 1.817; C -0.831 0.458 -1.627; O -1.313 0.725 -2.630", "run_times": ["ωB97X-D3(BJ) relaxations of a neutral species, with its vibrations, and its single points in four functionals and with spin–orbit coupling, and its ions at that structure, its Hartree–Fock orbitals and its dipole in small fields, in PySCF (13 atoms): 1,108 s on 8 vCPUs (AMD EPYC).", "ωB97X-D3(BJ) single points of a neutral and its cation, with the neutral's Hartree–Fock orbitals and G0W0 levels, in PySCF (13 atoms): 87 s on 8 vCPUs (Intel Xeon)."]}